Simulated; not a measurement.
{"formula": "C4H2Cl2N4O2", "space_group": "C2/c", "property": "point defect", "of": {"defect": "C vacancy", "site_is_one_of": [["C", "8f", 0.1128, 0.4314, 0.1173], ["C", "8f", 0.1426, 0.3839, 0.6735], ["C", "8f", 0.1639, 0.3381, 0.0718], ["C", "8f", 0.2523, 0.3869, 0.6317]]}, "method": {"name": "DD-RSH-CAM supercell at one k-point, with the atoms held where r²SCAN+rVV10 left them after a search in PBEsol, and corrected for its size", "program": "VASP 6.6.1, with our DFT code for the band gap and the permittivities, and pydefect 0.10.1 for the correction"}, "notes": ["Charges from +2 to −4 were calculated, in a supercell of 112 atoms whose images lie 9.3 Å apart. There, at one mean-value k-point, away from Γ, VASP relaxed 33 defect structures with PBEsol, and then, with r²SCAN+rVV10, the best at each charge that the defect held. A relaxation stops, often at its first step in the second functional, once it is predicted to gain under 4 meV more in the first or 8 meV in the second, and that gain is counted. One that runs out of steps may have up to 50 meV left. The size correction (after Kumagai and Oba) uses a static permittivity of 2.9 to 4.5 by axis. Of the four sites that C has, only three were calculated.", "The remaining notes are on the crystal's structure and ground state.", "In a crystal of molecules, the gap in r²SCAN+rVV10 was typically 35 to 45% narrower than by G₀W₀ in our tests."], "caution": "Some of these results are doubtful; see the notes after them.", "structure": {"cell": {"a": 17.511, "b": 6.495, "c": 13.884, "beta": 115.71}, "sites": [["C", "8f", 0.1128, 0.4314, 0.1173], ["C", "8f", 0.1426, 0.3839, 0.6735], ["C", "8f", 0.1639, 0.3381, 0.0718], ["C", "8f", 0.2523, 0.3869, 0.6317], ["H", "8f", 0.0979, 0.0745, 0.0115], ["H", "8f", 0.1874, 0.1211, 0.9858], ["O", "8f", 0.0212, 0.4501, 0.3926], ["O", "8f", 0.022, 0.1569, 0.0758], ["N", "8f", 0.0335, 0.3415, 0.1002], ["N", "8f", 0.148, 0.1618, 0.0195], ["N", "8f", 0.2132, 0.2932, 0.6827], ["N", "8f", 0.2334, 0.4405, 0.0784], ["Cl", "8f", 0.0934, 0.2628, 0.7404], ["Cl", "8f", 0.1593, 0.238, 0.3646]], "relaxed_in": "r²SCAN+rVV10", "starting_structure": "a measured one from the Crystallography Open Database"}, "values": {"stable_charges": null, "transition_levels": null}, "ground_state": {"method": "r²SCAN+rVV10", "program": "our DFT code", "energy_above_hull_meV_per_atom": 369, "magnetic_order": "none"}, "notes_on_the_results": {"notes": ["VASP then ran DD-RSH-CAM on five of the defect's structures and on the perfect cell, with the atoms held. Those are the states that were stable in r²SCAN or might become so, and the hybrid hasn't tested any other charge. The valence-band top is the perfect cell's highest level, moved by r²SCAN's step from its k-point to the true top, and the gap of 5.2 eV is DD-RSH-CAM's by our DFT code. DD-RSH-CAM's share of exact exchange falls from 100% at short range to 33% at long range, which is the inverse of the crystal's electronic permittivity, and is half way between at 0.4 Å.", "Its levels in DD-RSH-CAM aren't settled, since not every run finished soundly.", "Counting from the valence-band top, the study from r²SCAN+rVV10's energies, in HSE06's gap of 3.5 eV, has (+1/0) at 0.76 eV; (0/−1) at 3.26 eV; (−1/−2) at 3.39 eV. That puts (+1/0) 2.74 eV, (0/−1) 0.24 eV and (−1/−2) 0.11 eV below HSE06's conduction-band bottom.", "These further numbers aren't settled. By DD-RSH-CAM's own states, at +1, 0, −1 and −2, (+1/0) lies 2.03 eV above the valence-band top, (0/−1) lies 0.82 eV below the conduction-band bottom and (−1/−2) lies 0.80 eV below the conduction-band bottom.", "The remaining notes are on the crystal's structure and ground state.", "Its volume ends 7% smaller than in the measured structure from which it began. The calculation leaves out thermal and zero-point expansion."], "on_the_method": {"known_error": "This sort of defect wasn't checked systematically, but donors' levels deeper than 0.1 eV were 0.4 eV from measured ones on average, and anion vacancies' 0.2 eV."}}, "run_times": {"this_property": ["Our DFT code, r²SCAN DFPT permittivity and Born charges with their ground state (56 atoms, 24 k-points, further k-points of its own for the field's response): 32 s on 16 vCPUs (Intel Xeon).", "Our DFT code, RPA@r²SCAN dielectric matrix at one q-point with its ground state (56 atoms, 3 k-points, 2,968 empty bands, 100 eV screening cutoff): 6.1 min on 16 vCPUs (Intel Xeon).", "Our DFT code, DD-RSH-CAM single point (56 atoms, 16 k-points): 5.1 min on 32 vCPUs (Intel Xeon).", "Our DFT code, DD-RSH-CAM's screened stand-in single point with band energies (56 atoms, 16 k-points, bands at 2 k-points): 3.4 min on 32 vCPUs (Intel Xeon).", "Our DFT code, r²SCAN single point, 2 runs (56 atoms): 17 s (24 k-points) and 31 s (72 k-points) on 16 vCPUs (Intel Xeon).", "Our DFT code, r²SCAN single point with band energies, 4 runs (56 atoms): from 8 s (24 k-points, bands at 10 k-points) to 28 s (24 k-points, bands at 52 k-points) on 16 vCPUs, summing to 70 s.", "Our DFT code, HSE06 single point with band energies (56 atoms, 16 k-points, bands at 2 k-points): 7.0 min on 32 vCPUs (AMD EPYC).", "Our DFT code, r²SCAN DFPT Γ-point phonons, permittivity and Born charges with their ground state (56 atoms, 24 k-points, further k-points of its own for the field's response): 4.6 min on 16 vCPUs (Intel Xeon).", "pydefect, finite-size charge corrections, 33 runs: 2 to 4 s each on 4 vCPUs, summing to 84 s.", "Its runs, timed or not, include those on the perfect crystal, and the semilocal search for the defect's structures."]}}